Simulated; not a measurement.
{"formula": "Co8Pt3", "space_group": "C2/m", "property": "orbital make-up of the electronic states", "method": {"name": "r²SCAN, with Löwdin's projections of the states", "program": "our DFT code", "known_error": "In our tests on 61 crystals, our DFT code and VASP agreed within 0.05 eV on a centre and 1 point on a share nine times in ten, but another choice of orbitals often changes a share by 10 to 60% of itself, and typically moves a centre by 0.1 eV, or by 0.3 for an early metal's d and 0.7 for a metal's p."}, "notes": ["Our DFT code projects the states on free atoms' orbitals, made orthogonal by Löwdin's method, and our own script averages over energy, so counts and shares are approximate.", "A shell's centre is the mean energy of the middle 80% of its filled states, over all its element's atoms, and its marks are the means around their 10% and 90% points. Its count includes its share of the bonds, so a formally empty shell has one too.", "Energies are from the Fermi level, and states are counted down to −12 eV. A shell may have gaps between its marks, so its centre is a mean and needn't be a level. Weight in a distant band can pull a mark far out, and the centre too.", "Densities of states are of both spins, and are converged to about 5%, except beside narrow peaks and in dips. Those at the Fermi level are averaged over about 0.1 eV, so beside a steep edge they take in its tail.", "The rest of the states lies in shells that aren't named, such as most elements' outer s, or in no orbital, as between the atoms. Most metals' empty p shells aren't projected on, so their neighbours' counts and shares take in part of that weight.", "These states are calculated without spin–orbit coupling, which would split Pt 5d.", "The remaining notes are on the crystal's structure and ground state.", "r²SCAN puts the magnetic metals Cr, Fe and Co too low in energy beside many of their compounds, so one that has been made can seem unstable, most of all where that element is among its competing phases.", "r²SCAN can give a metal moments that are too large, or that the real one lacks, and can choose the wrong order."], "structure": {"cell": {"a": 8.157, "b": 3.668, "c": 9.324, "beta": 105.6}, "sites": [["Co", "4i", 0.1828, 0, 0.2718], ["Co", "4i", 0.2728, 0, 0.9107], ["Co", "4i", 0.3563, 0, 0.5462], ["Co", "4i", 0.4542, 0, 0.1807], ["Pt", "2a", 0, 0, 0], ["Pt", "4i", 0.0915, 0, 0.6413]], "relaxed_in": "r²SCAN", "starting_structure": "a calculated one from the Alexandria database"}, "values": {"filled_shells": {"Co 3d": {"electrons_per_atom": 7.7, "centre_eV": -2.77, "lower_mark_eV": -5.2, "upper_mark_eV": -0.8}, "Pt 5d": {"electrons_per_atom": 9.0, "centre_eV": -4.09, "lower_mark_eV": -6.1, "upper_mark_eV": -1.3}}, "states_at_the_fermi_level_per_eV_per_atom": 0.79, "mean_states_per_eV_per_atom_in_ranges_from_the_fermi_level": {"−1.5 to 0 eV": 1.18, "−0.3 to 0 eV": 0.83, "0 to 0.3 eV": 0.78, "0 to 1.5 eV": 1.06}, "shares_at_the_fermi_level_percent": {"Co 3d": 79, "Pt 5d": 10, "the rest": 11}, "states_at_the_fermi_level_per_eV_per_atom_of_its_element": {"Co 3d": 0.86, "Pt 5d": 0.3}}, "ground_state": {"method": "r²SCAN", "program": "our DFT code", "energy_above_hull_meV_per_atom": 54, "magnetic_order": "ferromagnetic"}, "notes_on_the_results": {"notes": ["Within 1.5 eV of the Fermi level the density of states, per eV and atom and averaged over about 0.1 eV, is highest (2.00) at −1.40 eV. Within 1.5 eV of the Fermi level it is lowest (0.51) at the upper end of that range."]}, "run_times": {"this_property": ["Our DFT code, r²SCAN single point with density of states (11 atoms, 11×11×11 k-mesh, 20×20×20 k-mesh for the density of states, spin-polarised): 11 min on 16 vCPUs (AMD EPYC)."]}}